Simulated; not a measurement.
{"formula": "Mg2CoIrAs2", "space_group": "Ibam", "property": "Mössbauer parameters", "of": {"nucleus": "193Ir"}, "method": {"name": "r²SCAN", "program": "dft", "known_error": "These runs use the DFT code's usual PAW data, as the ground state did."}, "notes": ["The hyperfine field rests on the calculated magnetic order, leaves out its orbital and dipolar parts, which can be as large, and isn't given as a value. It has hardly been tested at this nucleus, and may be several times off.", "Spin–orbit coupling is left out, which can move the gradients at and beside Ir. In our tests it moved some heavy elements' by next to nothing, and Bi's in Bi₂Se₃ by over half.", "The gradients are those of the magnetic state, whose order, uneven filling of the orbitals or slight distortion can give a site a gradient or an asymmetry that the structure's symmetry forbids.", "Where the asymmetry is near 1, the signs and Vzz's axis say little.", "The remaining notes are on the crystal's structure and ground state.", "r²SCAN puts the magnetic metals Cr, Fe and Co too low in energy beside many of their compounds, so one that has been made can seem unstable, most of all where that element is among its competing phases.", "r²SCAN can give a metal moments that are too large, or that the real one lacks, and can choose the wrong order."], "caution": "The crystal's structure or ground state is in some doubt; see the notes after the results.", "structure": {"cell": {"a": 5.77, "b": 11.93, "c": 5.694}, "sites": [["Mg", "8j", 0.2445, 0.345, 0], ["Co", "4a", 0, 0, 0.25], ["Ir", "4b", 0.5, 0, 0.25], ["As", "8j", 0.2235, 0.12, 0]], "relaxed_in": "r²SCAN", "starting_structure": "a calculated one from the Alexandria database"}, "values": {"sites": {"Ir": {"isomer_shift_mm_per_s": -1.03, "quadrupole_splitting_mm_per_s": 0.05, "Vzz_1e21_V_per_m2": 0.3, "asymmetry": 0.98, "contact_hyperfine_field_T": null}}}, "ground_state": {"method": "r²SCAN", "program": "dft", "energy_above_hull_meV_per_atom": 131, "magnetic_order": "antiferromagnetic", "kind_of_order_is_decided_in_this_method": false}, "notes_on_the_results": {"notes": ["The parameters are for atoms at rest. Velocities are for the γ ray of 73 keV. The splitting has the sign of eQVzz, for the ground level's tabulated quadrupole moment Q of +751 mb (Stone, IAEA, INDC(NDS)-0833, 2021).", "At Ir, a coarser mesh of k-points changes the quadrupole splitting by 0.01 mm/s.", "At Ir the asymmetry is so near 1 that the quadrupole splitting and Vzz have no sign.", "At Ir the calculation gives a contact hyperfine field of size 24.7 T.", "By Löwdin's projections in the DFT code, Ir's d orbitals hold 8.36 electrons, and dxy + dx²−y² − (dxz + dyz)/2 − dz² is +0.15, with z along the axis of Vzz. These counts move charge from anions to cations, so they compare only between sites with like neighbours, and to about 0.03 electron. A positive imbalance makes Vzz more positive, but uneven p orbitals, which aren't counted, often outweigh it.", "The isomer shift is against Ir metal, from the density at the nucleus by a straight line that is fitted to the measured shifts of 7 sites. So few sites make the known error itself unsure, and five of them are complex ions, which we calculated in salts of our own choice.", "The remaining notes are on the crystal's structure and ground state.", "The magnetic order is undecided, since the lowest states are too close to rank with confidence."]}, "run_times": {"this_property": ["r²SCAN single point with electric field gradients (24 atoms, 486 k-points, spin-polarised): 4.7 min on 16 vCPUs (Intel Xeon).", "r²SCAN single point with electric field gradients on a coarser k-mesh as a check (24 atoms, 216 k-points, spin-polarised): 40 s on 16 vCPUs (Intel Xeon).", "r²SCAN single point (24 atoms, 288 k-points, spin-polarised): 2.3 min on 16 vCPUs (AMD EPYC).", "Together these used 2.0 vCPU-hours."]}}